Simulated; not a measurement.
{"formula": "Tl6SeBr2Cl2", "space_group": "C2/m", "property": "Bader charges", "method": {"name": "r²SCAN+rVV10, with Bader's analysis of the density", "program": "our DFT code", "known_error": "In our tests on over 100 crystals, our DFT code's and VASP's mean charges of an element differed by 0.01 e in the median, and by about 0.3 e at most, in perchlorates, where our DFT code's match a calculation with all the electrons."}, "notes": ["A Bader charge is not an oxidation state: in a salt it's usually smaller, and in an alloy it also counts how the atoms share the space.", "Our own script averages the atoms' charges, and gives any maximum of the density on a bond between two like atoms of a non-metal or metalloid to those atoms.", "The values leave out spin–orbit coupling.", "The remaining notes are on the crystal's structure and ground state.", "Without spin–orbit coupling, the gap in r²SCAN+rVV10 of a halide of Tl or Pb is typically about 10% too narrow.", "With spin–orbit coupling a gap in r²SCAN+rVV10 is usually too narrow, so it needn't be nearer the real one than the gap without."], "values": {"mean_charges_e": {"Tl": 0.6, "Se": -0.91, "Br": -0.65, "Cl": -0.7}, "mean_basin_volumes_Å3": {"Tl": 31.5, "Se": 33.3, "Br": 36.3, "Cl": 29.0}}, "structure": {"cell": {"a": 6.863, "b": 14.061, "c": 8.02, "beta": 114.17}, "sites": [["Tl", "4i", 0.2775, 0, 0.7959], ["Tl", "8j", 0.1997, 0.351, 0.7374], ["Se", "2a", 0, 0, 0], ["Br", "4h", 0, 0.1469, 0.5], ["Cl", "4g", 0, 0.2907, 0]], "relaxed_in": "r²SCAN+rVV10", "starting_structure": "a calculated one from the Alexandria database"}, "ground_state": {"method": "r²SCAN+rVV10", "program": "our DFT code", "energy_above_hull_meV_per_atom": 48, "magnetic_order": "none"}, "run_times": {"this_property": ["Our DFT code, r²SCAN+rVV10 single point with Bader charges (11 atoms, 108 k-points): 13 s on 16 vCPUs (Intel Xeon)."]}}